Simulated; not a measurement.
{"formula": "BaSiO3", "space_group": "C2/c", "property": "refractive index and optical absorption", "method": {"name": "r²SCAN by independent particles, moved to HSE06's gap, without excitons, local fields, phonons or spin–orbit coupling", "program": "dft", "known_error": "In our tests on 54 crystals with direct gaps over 1.2 eV, it missed the refractive index measured below the gap by 3% on average, while Abbe numbers were about a quarter too high, and absorption near the edge was often only half the measured."}, "notes": ["The onsets share the error of HSE06's gap. In our tests on 19 crystals other than halides to which it gave over 6 eV, HSE06 missed the measured gap, mostly an edge of absorption, by 0.65 eV on average, and was usually too narrow.", "The remaining notes are on the crystal's structure and ground state.", "The gap in r²SCAN is typically 20 to 30% too narrow, by our tests."], "structure": {"cell": {"a": 7.499, "b": 13.004, "c": 21.064, "beta": 90.51}, "sites": [["Ba", "4a", 0, 0, 0], ["Ba", "4e", 0, 0.0074, 0.25], ["Ba", "4e", 0, 0.3308, 0.25], ["Ba", "4e", 0, 0.6567, 0.25], ["Ba", "8f", 0.0136, 0.3371, 0.5004], ["Si", "8f", 0.0734, 0.1682, 0.6267], ["Si", "8f", 0.2139, 0.2122, 0.1233], ["Si", "8f", 0.2143, 0.4511, 0.125], ["O", "8f", 0.0646, 0.0666, 0.874], ["O", "8f", 0.0646, 0.2697, 0.8749], ["O", "8f", 0.1304, 0.3319, 0.124], ["O", "8f", 0.1618, 0.1607, 0.1896], ["O", "8f", 0.1631, 0.1619, 0.0565], ["O", "8f", 0.1621, 0.4981, 0.6912], ["O", "8f", 0.1639, 0.4967, 0.5586], ["O", "8f", 0.1761, 0.1673, 0.5605], ["O", "8f", 0.175, 0.1689, 0.6936]], "relaxed_in": "r²SCAN", "starting_structure": "a calculated one from the Alexandria database"}, "values": {"refractive_index_at_long_wavelengths": 1.63, "electronic_permittivity": 2.66, "refractive_index_at_589_nm": 1.65, "refractive_index_at_589_nm_by_polarisation": {"along b": 1.64, "along a": 1.64, "along c": 1.66}, "birefringence_at_long_wavelengths": 0.02, "birefringence_at_589_nm": 0.02, "abbe_number": 64, "onset_of_direct_absorption_at_1_per_μm_eV": 7.01, "onset_above_band_gap_eV": 0.73, "onset_of_direct_absorption_at_10_per_μm_eV": 7.67, "direct_absorption_at_589_nm_per_μm": 0, "efficiency_of_an_ideal_solar_cell_0.5_μm_thick_by_direct_absorption_percent": 0.0}, "measured": ["Measured on BaSiO3 (P212121): refractive index 1.67.", "Measured on BaSiO3 (amorphous): refractive index 1.646 (at 589 nm)."], "ground_state": {"method": "r²SCAN", "program": "dft", "energy_above_hull_meV_per_atom": 0, "magnetic_order": "none"}, "notes_on_the_results": {"notes": ["Every transition is moved up by 1.08 eV, which makes the least direct gap 6.30 eV, as in HSE06. That is also its band gap, to within 0.02 eV.", "The transition across r²SCAN's least direct gap, at Γ, is weak: its Kane energy 2|p|²/m is 0.11 eV, as a mean over polarisations. The first transition at that point whose mean Kane energy is 1 eV or more lies 0.71 eV higher.", "Direct absorption that is under 1 per μm, but can still matter in a thick piece, begins at the least direct gap of 6.30 eV.", "Some polarisation reaches 1 per μm at 6.87 eV, and at 7.01 eV all of them do, a spread of 0.15 eV. The first polarisation lies at 6° from c and the last at 37° from a, 60° apart.", "Up to 13 eV, the mean ε₂, smoothed by 0.1 eV, has a peak of 3.1 at 10.6 eV."]}, "run_times": {"this_property": ["HSE06 single point with band energies (60 atoms, 9 k-points, bands at 5 k-points): 65 s on 32 vCPUs (AMD EPYC).", "r²SCAN single point with independent-particle optics (60 atoms, 24 k-points, 12-point k-mesh for the optics, 457 bands, k·p interpolation between the k-points): 85 s on 16 vCPUs (AMD EPYC).", "r²SCAN single point with independent-particle optics (60 atoms, 24 k-points, 1 k-point for the optics, 184 empty bands): 45 s on 16 vCPUs (AMD EPYC).", "Together these used 69 vCPU-minutes."]}}